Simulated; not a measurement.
{"formula": "BaScMgPt2", "space_group": "I-4m2", "property": "Bader charges", "method": {"name": "r²SCAN, with Bader's analysis of the density", "program": "our DFT code", "known_error": "In our tests on over 100 crystals, our DFT code's and VASP's mean charges of an element differed by 0.01 e in the median, and by about 0.3 e at most, in perchlorates, where our DFT code's match a calculation with all the electrons."}, "notes": ["A Bader charge is not an oxidation state: in a salt it's usually smaller, and in an alloy it also counts how the atoms share the space.", "Our own script averages the atoms' charges, and gives any maximum of the density on a bond between two like atoms of a non-metal or metalloid to those atoms.", "Electrons between the atoms, as in an electride, count as an atom's unless the density has a maximum there.", "The values leave out spin–orbit coupling."], "structure": {"cell": {"a": 4.421, "c": 12.015}, "sites": [["Ba", "2a", 0, 0, 0], ["Sc", "2c", 0, 0.5, 0.25], ["Mg", "2d", 0, 0.5, 0.75], ["Pt", "4e", 0, 0, 0.3822]], "relaxed_in": "r²SCAN", "starting_structure": "a calculated one from the Alexandria database"}, "values": {"mean_charges_e": {"Ba": 1.23, "Sc": 1.52, "Mg": 1.49, "Pt": -2.12}, "mean_basin_volumes_Å3": {"Ba": 26.0, "Sc": 12.4, "Mg": 6.9, "Pt": 36.1}}, "ground_state": {"method": "r²SCAN", "program": "our DFT code", "energy_above_hull_meV_per_atom": 42, "magnetic_order": "none"}, "run_times": {"this_property": ["Our DFT code, r²SCAN single point with Bader charges (5 atoms, 800 k-points): 22 s on 4 vCPUs (AMD EPYC)."]}}